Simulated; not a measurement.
{"formula": "Ba3Ni6V2O8(AsO4)4", "space_group": "P1", "property": "relaxed structure and formation energy", "method": {"name": "r²SCAN+U (U = 2.4 eV on Ni and 1 eV on V)", "program": "dft", "known_error": "On oxides and halides with a U in our tests, it missed measured formation enthalpies by 0.03 eV per atom and volumes by 1% on average. Its competing phases and elements may have used any of our builds. Put on one zero, their energies agreed within 0.13 meV per atom in nine of ten, but about one magnetic run in fifty ended in another state."}, "notes": ["A learned potential took the relaxation's first steps, and DFT finished it. No distortion of lower symmetry was looked for, except any that an order of spins or orbitals brings, so the crystal may be unstable against one.", "The hull is built from a list of measured and predicted phases of these elements, in the same method. Most of those were relaxed by a learned potential and then loosely by DFT, which in a few left the potential's cell as it was.", "The energies of the metals with a U, and of O₂, F₂ and Cl₂, each have a shift that is fitted to measured formation enthalpies.", "A label such as Ba1 counts that element's sites, in the structure's order.", "Our list of phases has no other structure of this formula, so none was compared.", "The relaxed crystal is itself among the listed phases, one from the Materials Project.", "In our tests on oxides of divalent Mn or Ni, the gap in r²SCAN with a U was mostly too narrow, by up to 1.8 eV.", "r²SCAN+U can choose the wrong magnetic order, or give one to a crystal that really has none."], "caution": "Some of these results are doubtful; see the notes after them.", "values": {"formation_energy_eV_per_atom": -1.998, "energy_above_hull_meV_per_atom": 0, "band_gap_eV": 3.45, "density_g_per_cm3": 5.14, "volume_Å3_per_atom": 12.84, "magnetic_order": "ferrimagnetic", "kind_of_order_is_decided_in_this_method": true, "net_moment_μB_per_formula_unit": 0.0, "dimensions_of_bonding": 3, "is_polar": true, "nearest_neighbours_Å": {"As–O": 1.66, "V–O": 1.66, "Ni–O": 2.05, "Ba–O": 2.9}, "neighbours": {"Ba1, Ba2 and Ba3": "12 O at 2.90 to 3.19 Å [distorted BaO₁₂ cuboctahedron]", "Ni1, Ni2, Ni3, Ni4, Ni5 and Ni6": "6 O at 2.05 to 2.07 Å [NiO₆ octahedron, angles 86 to 93°]", "V1 and V2": "4 O at 1.66 to 1.74 Å [VO₄ tetrahedron]", "As1, As2, As3 and As4": "4 O at 1.66 to 1.71 Å [AsO₄ tetrahedron]", "O1, O4, O5, O7, O8, O9, O12, O15, O17, O18, O20 and O23": "1 As at 1.71 Å, 2 Ni at 2.05 to 2.07 Å and 1 Ba at 3.13 to 3.19 Å", "O2, O10, O13, O16, O21 and O24": "1 V at 1.74 Å, 2 Ni at 2.05 Å and 1 Ba at 3.10 to 3.13 Å", "O3, O11, O14 and O19": "1 As at 1.66 Å and 3 Ba at 2.90 to 2.95 Å", "O6 and O22": "1 V at 1.66 Å and 3 Ba at 2.91 to 2.92 Å"}, "shortest_distances_of_other_pairs_Å": {"Ni–Ni": 2.86, "Ni–V": 3.32, "Ba–V": 3.58, "Ba–Ni": 3.89}, "lowest_mixture_of_other_formulas": [{"formula": "BaNi2(AsO4)2", "space_group": "R-3", "share_of_atoms": 0.667, "formation_energy_eV_per_atom": -1.845, "structure_is_from": "the Materials Project"}, {"formula": "BaNi2V2O8", "space_group": "R-3", "share_of_atoms": 0.333, "formation_energy_eV_per_atom": -2.306, "structure_is_from": "the Materials Project"}], "energy_above_that_mixture_meV_per_atom": 0}, "structure": {"cell": {"a": 4.981, "b": 8.28, "c": 13.18, "alpha": 76.86, "beta": 79.1, "gamma": 72.5}, "sites": [["Ba", "1a", 0, 0, 0], ["Ba", "1a", 0.335, 0.0028, 0.3338], ["Ba", "1a", 0.6677, 0.0025, 0.6681], ["Ni", "1a", 0.1126, 0.5033, 0.2781], ["Ni", "1a", 0.2296, 0.4915, 0.0569], ["Ni", "1a", 0.4452, 0.5051, 0.6119], ["Ni", "1a", 0.5628, 0.4894, 0.3912], ["Ni", "1a", 0.7736, 0.5074, 0.9441], ["Ni", "1a", 0.8911, 0.4927, 0.724], ["V", "1a", 0.1015, 0.2769, 0.526], ["V", "1a", 0.7688, 0.2771, 0.1917], ["As", "1a", 0.2344, 0.7227, 0.809], ["As", "1a", 0.4316, 0.2784, 0.859], ["As", "1a", 0.5711, 0.7199, 0.1436], ["As", "1a", 0.9051, 0.7201, 0.4762], ["O", "1a", 0.0355, 0.6525, 0.5945], ["O", "1a", 0.0703, 0.3435, 0.1874], ["O", "1a", 0.1398, 0.9367, 0.7846], ["O", "1a", 0.16, 0.6515, 0.3768], ["O", "1a", 0.1763, 0.3463, 0.9585], ["O", "1a", 0.1967, 0.0629, 0.5496], ["O", "1a", 0.2762, 0.6521, 0.1475], ["O", "1a", 0.2995, 0.3454, 0.7411], ["O", "1a", 0.3646, 0.6559, 0.9273], ["O", "1a", 0.4022, 0.3436, 0.5227], ["O", "1a", 0.4755, 0.934, 0.1208], ["O", "1a", 0.4895, 0.6548, 0.7094], ["O", "1a", 0.5115, 0.3432, 0.2938], ["O", "1a", 0.5272, 0.0645, 0.883], ["O", "1a", 0.61, 0.6522, 0.4806], ["O", "1a", 0.6371, 0.3447, 0.0717], ["O", "1a", 0.7032, 0.6508, 0.2615], ["O", "1a", 0.727, 0.3462, 0.8543], ["O", "1a", 0.8102, 0.9344, 0.452], ["O", "1a", 0.8251, 0.653, 0.0433], ["O", "1a", 0.8434, 0.3438, 0.6277], ["O", "1a", 0.8635, 0.0631, 0.2153], ["O", "1a", 0.9388, 0.6552, 0.8135], ["O", "1a", 0.9704, 0.3432, 0.4059]], "relaxed_in": "r²SCAN+U (U = 2.4 eV on Ni and 1 eV on V)", "before_relaxation": {"source": "a calculated one from the Materials Project", "space_group": "P1", "cell": {"a": 5.045, "b": 8.398, "c": 13.347, "alpha": 76.88, "beta": 79.11, "gamma": 72.52}, "sites": [["Ba", "1a", 0, 0, 0], ["Ba", "1a", 0.3333, 0.0003, 0.3336], ["Ba", "1a", 0.6667, 0.0002, 0.6674], ["Ni", "1a", 0.1084, 0.5063, 0.2774], ["Ni", "1a", 0.2271, 0.4917, 0.0567], ["Ni", "1a", 0.4427, 0.5065, 0.6109], ["Ni", "1a", 0.5594, 0.4915, 0.3902], ["Ni", "1a", 0.7737, 0.5069, 0.9438], ["Ni", "1a", 0.8914, 0.4919, 0.7236], ["V", "1a", 0.0982, 0.2791, 0.5248], ["V", "1a", 0.7649, 0.2791, 0.1916], ["As", "1a", 0.2356, 0.7199, 0.8092], ["As", "1a", 0.4313, 0.2798, 0.8581], ["As", "1a", 0.5692, 0.7196, 0.1426], ["As", "1a", 0.9025, 0.7196, 0.476], ["O", "1a", 0.0332, 0.6531, 0.5947], ["O", "1a", 0.0663, 0.3471, 0.1873], ["O", "1a", 0.1403, 0.9345, 0.7852], ["O", "1a", 0.1581, 0.6534, 0.3754], ["O", "1a", 0.1751, 0.3463, 0.9586], ["O", "1a", 0.194, 0.0637, 0.5488], ["O", "1a", 0.2713, 0.6533, 0.1466], ["O", "1a", 0.2997, 0.3463, 0.7395], ["O", "1a", 0.3661, 0.6534, 0.928], ["O", "1a", 0.3994, 0.3472, 0.5211], ["O", "1a", 0.4736, 0.9344, 0.119], ["O", "1a", 0.4913, 0.6534, 0.7087], ["O", "1a", 0.5055, 0.3471, 0.2934], ["O", "1a", 0.5266, 0.0653, 0.8819], ["O", "1a", 0.6046, 0.6534, 0.4798], ["O", "1a", 0.633, 0.3472, 0.0711], ["O", "1a", 0.6997, 0.6532, 0.2614], ["O", "1a", 0.7291, 0.3464, 0.854], ["O", "1a", 0.807, 0.9345, 0.452], ["O", "1a", 0.825, 0.6531, 0.042], ["O", "1a", 0.8393, 0.3472, 0.6267], ["O", "1a", 0.8606, 0.0636, 0.2156], ["O", "1a", 0.9381, 0.6531, 0.8132], ["O", "1a", 0.9655, 0.3471, 0.4045]]}}, "notes_on_the_results": {"notes": ["Through its 12 O, Ba1 shares faces with 2 Ni, edges with 6 Ba, 1 V and 5 As, and corners with 6 Ni. Through its 12 O, Ba2 shares faces with 2 Ni, edges with 6 Ba, 3 V and 3 As, and corners with 6 Ni. Through its 12 O, Ba3 shares faces with 2 Ni, edges with 6 Ba, 2 V and 4 As, and corners with 6 Ni. Through their 6 O, Ni1 and Ni4 each share a face with 1 Ba, edges with 3 Ni, and corners with 3 Ba, 3 V and 3 As. Through their 6 O, Ni2 and Ni3 each share a face with 1 Ba, edges with 3 Ni, and corners with 3 Ba, 2 V and 4 As. Through their 6 O, Ni5 and Ni6 each share a face with 1 Ba, edges with 3 Ni, and corners with 3 Ba, 1 V and 5 As. Through its 4 O, each V shares edges with 3 Ba, and corners with 6 Ni. Through its 4 O, each As shares edges with 3 Ba, and corners with 6 Ni.", "The formation energy is relative to bcc Ba, Ni's fitted energy, V's fitted energy, black As (not its usual form) and O₂'s fitted energy.", "Its opposed Ni moments are equal, as in an antiferromagnet, and it counts as ferrimagnetic only because no symmetry relates their sites.", "Occupations of the d shells' natural orbitals, out of 1 for each spin, with U = 2.4 eV on Ni and 1 eV on V: Ni1, majority 1.00 × 3, 0.99 × 2 and minority 1.00, 0.99 × 2, 0.14 × 2; Ni2, majority 1.00 × 3, 0.99 × 2 and minority 1.00, 0.99 × 2, 0.14, 0.13; Ni3, majority 1.00 × 3, 0.99 × 2 and minority 1.00, 0.99 × 2, 0.14, 0.13; Ni4, majority 1.00 × 3, 0.99 × 2 and minority 1.00, 0.99 × 2, 0.14 × 2. Other sites are left out.", "Whether the band gap is direct is left open, since the calculated cell is nearly 3 copies of a smaller one, whose bands it folds together."]}, "run_times": {"relaxation_and_ground_state": ["The learned potential PET-OMat, first guess at the structure, which DFT may not use (39 atoms): 19 s on 4 vCPUs (AMD EPYC).", "r²SCAN+U single point, 56 runs: from 15 s (39 atoms, 24 k-points, light settings) to 4.6 min (78 atoms, 56 k-points, spin-polarised) on 16 vCPUs (AMD EPYC), summing to 46 min.", "r²SCAN+U relaxation (39 atoms, 24 k-points, spin-polarised, 7 steps): 92 s on 16 vCPUs (AMD EPYC).", "r²SCAN+U single point with band energies, 3 runs (39 atoms, 112 k-points, spin-polarised): from 2.9 min (bands at 15 k-points) to 4.2 min (bands at 93 k-points) on 16 vCPUs (AMD EPYC), summing to 11 min.", "Together these used 15 vCPU-hours."]}}